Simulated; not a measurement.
{"formula": "C7H16N2O", "space_group": "P2_12_12", "property": "spin–orbit splittings at the band edges", "method": {"name": "r²SCAN with spin–orbit coupling", "program": "dft", "known_error": "In our tests on 11 semiconductors with no atom heavier than tellurium, r²SCAN's split-off energies were typically 5% under the measured ones (in Carrier and Wei, arXiv:cond-mat/0403409), while its gaps are usually too narrow, and its spin splittings have had only one test against measurement (Sakano et al., arXiv:1205.3005)."}, "notes": ["The bands, and so the gap, were made self-consistent with spin–orbit coupling, with no atom moved.", "Coordinates of k are in the reciprocal axes of the conventional cell.", "The remaining notes are on the crystal's structure and ground state.", "A measured crystal that otherwise matches it is reported with a distortion to a lower symmetry, which the calculated one lacks.", "In a crystal of molecules, the gap in r²SCAN+rVV10 was typically 35 to 45% narrower than by G₀W₀ in our tests."], "structure": {"cell": {"a": 8.866, "b": 10.042, "c": 4.607}, "sites": [["C", "2a", 0, 0, 0.1828], ["C", "4c", 0.1628, 0.6077, 0.8717], ["C", "4c", 0.1896, 0.1783, 0.2018], ["C", "4c", 0.2172, 0.2969, 0.3993], ["H", "4c", 0.0802, 0.0801, 0.5583], ["H", "4c", 0.0851, 0.6757, 0.9814], ["H", "4c", 0.1087, 0.573, 0.6725], ["H", "4c", 0.112, 0.3487, 0.4483], ["H", "4c", 0.1376, 0.2131, 0.0003], ["H", "4c", 0.1824, 0.5218, 0.0117], ["H", "4c", 0.2044, 0.8663, 0.7025], ["H", "4c", 0.2316, 0.7649, 0.3962], ["O", "2a", 0, 0, 0.9112], ["N", "4c", 0.0819, 0.0888, 0.3384]], "relaxed_in": "r²SCAN+rVV10", "starting_structure": "a measured one from the Crystallography Open Database"}, "values": {"r²SCAN_gap_without_the_coupling_eV": 5.33, "r²SCAN_gap_with_the_coupling_eV": 5.33, "valence_top_at": "near k = (0.25, 0, 0.5)", "conduction_bottom_at": "Γ", "valence_spin_splitting_meV": 0, "conduction_spin_splitting_meV": 0, "conduction_spin_splitting_coefficient_α_eV_Å": "under 0.05"}, "ground_state": {"method": "r²SCAN+rVV10", "program": "dft", "energy_above_hull_meV_per_atom": 56, "magnetic_order": "none"}, "notes_on_the_results": {"notes": ["Without the coupling, neither edge is a threefold level that lies clear of the other bands, so no split-off energy is given.", "Spins at the valence edge: the band's two branches lie within 1 meV of each other. The edge lies 0.177 Å⁻¹ from the zone-boundary point k = (0, 0, 0.5), where time reversal makes them meet, and 6.4 meV higher than the band there. That is more than the splitting, so the edge has been moved by something else, and no linear coefficient describes it.", "Spins at the conduction edge: the band's two branches lie within 1 meV of each other. Near Γ they have no splitting that is linear in k, or one with a coefficient under 0.05 eV Å.", "The remaining notes are on the crystal's structure and ground state.", "Its volume ends 9% smaller than in the measured structure from which it began. The calculation leaves out thermal and zero-point expansion.", "The crystal's relaxation began in space group P1 with 52 atoms in the primitive cell, and ended within 0.03 Å of the higher symmetry of space group P2_12_12."]}, "run_times": {"this_property": ["r²SCAN single point, 2 runs (52 atoms): 9 s (24 k-points) and 45 s (96 k-points) on 16 vCPUs (Intel Xeon).", "r²SCAN single point with band energies, 2 runs (52 atoms, 24 k-points): 18 s (bands at 22 k-points) and 38 s (bands at 87 k-points) on 16 vCPUs (Intel Xeon).", "r²SCAN+SOC single point with band energies (52 atoms, 24 k-points, with a search for the band edges over many further k-points): 81 s on 16 vCPUs (AMD EPYC).", "Together these used 51 vCPU-minutes."]}}